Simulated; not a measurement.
{"formula": "Ho2Rh3Ge5", "space_group": "Ibam", "property": "relaxed structure and formation energy", "method": {"name": "r²SCAN", "program": "our DFT code", "known_error": "On compounds of trivalent lanthanides with 4f in the core in our tests, it missed measured volumes by 1.5% and five formation enthalpies by 0.1 eV per atom on average. Its competing phases and elements may have used any of our builds. Put on one zero, their energies agreed within 0.13 meV per atom in nine of ten, but about one magnetic run in fifty ended in another state."}, "notes": ["A learned potential took the relaxation's first steps, and DFT finished it. No distortion of lower symmetry was looked for, except any that an order of spins or orbitals brings, so the crystal may be unstable against one.", "The hull is built from a list of measured and predicted phases of these elements, in the same method. Most of those were relaxed by a learned potential and then loosely by DFT, which in a few left the potential's cell as it was.", "The states at the Fermi level are averaged over about 0.1 eV.", "A label such as Rh1 counts that element's sites, in the structure's order.", "The formation energy is relative to hcp Ho (taken without spin, though weak 5d moments would lower that metal by about 20 meV per atom in r²SCAN with 4f frozen), fcc Rh and diamond Ge.", "Ho is calculated as trivalent, with its 4f electrons held in the core, so their moment and levels are left out. Its PAW file is pslibrary's, regenerated with an added f projector that was set by agreement with VASP.", "Holding 4f in the core leaves false steps in formation energy from one lanthanide to the next. The energy above the hull mostly cancels these steps. A frozen 4f shell overstates the lanthanides' contraction."], "caution": "Some of these results are doubtful; see the notes after them.", "values": {"formation_energy_eV_per_atom": -0.829, "energy_above_hull_meV_per_atom": 4, "band_gap_eV": 0.0, "states_at_fermi_level_per_eV_per_atom": 0.44, "unenhanced_sommerfeld_coefficient_mJ_per_K2_per_mol_of_atoms": 1.04, "density_g_per_cm3": 9.48, "volume_Å3_per_atom": 17.55, "magnetic_order_without_4f_moments": "none", "dimensions_of_bonding": 3, "is_polar": false, "nearest_neighbours_Å": {"Rh–Ge": 2.36, "Ho–Ge": 2.96}, "neighbours": {"Ho": "10 Ge at 2.96 to 3.26 Å and 4 Rh (1 at 3.11, 2 at 3.19 and 1 at 3.37 Å)", "Rh1": "6 Ge (4 at 2.49 and 2 at 2.60 Å) and 2 Rh at 2.95 Å", "Rh2": "5 Ge (1 at 2.36, 2 at 2.45 and 2 at 2.49 Å) and 4 Ho (1 at 3.11, 2 at 3.19 and 1 at 3.37 Å)", "Ge1": "4 Rh at 2.49 Å, 2 Ge at 2.95 Å and 4 Ho at 3.16 Å", "Ge2": "3 Rh (2 at 2.45 and 1 at 2.60 Å), 4 Ge (2 at 2.64 and 2 at 2.95 Å) and 4 Ho (2 at 3.22 and 2 at 3.26 Å)", "Ge3": "3 Rh (1 at 2.36 and 2 at 2.49 Å), 2 Ge at 2.64 Å and 4 Ho (1 at 2.96, 2 at 3.18 and 1 at 3.23 Å)"}, "lowest_mixture_of_other_formulas": [{"formula": "HoRh2Ge2", "space_group": "I4/mmm", "share_of_atoms": 0.5, "formation_energy_eV_per_atom": -0.952, "structure_is_from": "the Materials Project"}, {"formula": "HoRhGe2", "space_group": "Immm", "share_of_atoms": 0.4, "formation_energy_eV_per_atom": -0.894, "structure_is_by_analogy": true}, {"formula": "Ge", "share_of_atoms": 0.1}], "energy_above_that_mixture_meV_per_atom": 4}, "structure": {"cell": {"a": 10.05, "b": 11.832, "c": 5.904}, "sites": [["Ho", "8j", 0.228, 0.3649, 0], ["Rh", "4a", 0, 0, 0.25], ["Rh", "8j", 0.107, 0.6426, 0], ["Ge", "4b", 0.5, 0, 0.25], ["Ge", "8g", 0, 0.2197, 0.25], ["Ge", "8j", 0.164, 0.0973, 0]], "relaxed_in": "r²SCAN", "before_relaxation": {"source": "a calculated one from the Materials Project", "space_group": "C2/c", "cell": {"a": 11.325, "b": 12.047, "c": 5.848, "beta": 118.43}, "sites": [["Ho", "8f", 0.2301, 0.1377, 0.2333], ["Rh", "4e", 0, 0.502, 0.25], ["Rh", "8f", 0.0995, 0.1421, 0.6218], ["Ge", "4e", 0, 0.0108, 0.25], ["Ge", "4e", 0, 0.2775, 0.25], ["Ge", "4e", 0, 0.7094, 0.25], ["Ge", "8f", 0.168, 0.4038, 0.1679]]}}, "notes_on_the_results": {"notes": ["The crystal's relaxation began in space group C2/c with 20 atoms in the primitive cell, and ended within 0.03 Å of the higher symmetry of space group Ibam.", "Without a learned potential's first steps, DFT ends in a similar structure, which isn't clearly lower.", "Learned potentials relaxed some other structures of this formula and put them higher, and DFT didn't calculate them, so one may still be lower. The nearest is in space group Cmc2_1, and is estimated to lie about 35 meV per atom higher.", "The relaxed crystal is itself among the listed phases, one built by analogy with a form of Ce₂Rh₃Ge₅.", "No lower state came from starting with parallel or opposed spins. The first, coarse run had moments, which died in the relaxation."]}, "run_times": {"relaxation_and_ground_state": ["The learned potential PET-OMat, first guess at the structure, which DFT may not use (20 atoms): 8 s on 4 vCPUs (AMD EPYC).", "Our DFT code, r²SCAN single point, 2 runs (20 atoms, 32 k-points, spin-polarised): 41 to 58 s each on 4 vCPUs (AMD EPYC).", "Our DFT code, r²SCAN single point, 23 runs: from 8 s (20 atoms, 90 k-points, light settings) to 80 s (40 atoms, 48 k-points, spin-polarised, light settings) on 16 vCPUs, summing to 13 min.", "Our DFT code, r²SCAN relaxation, 5 runs (20 atoms): from 16 s (45 k-points, 4 steps) to 2.2 min (120 k-points, spin-polarised, 10 steps) on 16 vCPUs (AMD EPYC), summing to 6.1 min.", "Our DFT code, r²SCAN single point with band energies (20 atoms, 144 k-points, bands at 188 k-points): 41 s on 16 vCPUs (AMD EPYC).", "Together these used 5.4 vCPU-hours."]}}